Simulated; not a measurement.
{"formula": "Tl2MnF5·H2O", "space_group": "Cmcm", "property": "surface energy and band edges", "of": {"face": "(2 0 1)", "terminations": ["F, with F (out of FO) at 0.60 Å, Tl (out of TlH) at 0.92 Å and MnF2 at 1.62 Å beneath it as cut", "F, with H (out of TlH) at 0.22 Å, O (out of FO) at 0.60 Å, TlH at 0.95 Å and MnF2 at 1.62 Å beneath it as cut"]}, "method": {"name": "r²SCAN+U+rVV10 (U = 1.7 eV on Mn) on a slab", "program": "dft"}, "notes": ["The cut isn't flat, but goes round some atoms.", "The cut breaks 10.8 Tl–F (2.77 to 2.87 Å), 1.3 Mn–F (2.10 Å) and 1.3 Tl–O (2.76 Å) bonds per nm², besides 1.3 H–F (1.73 Å) contacts, for the two new faces together.", "The slab's two sides differ, so its energy and stress are their means, and any pair of numbers is in the order of the terminations.", "With a U, the d or f electrons at a face may have several states, and no other was sought.", "The slab is bare and stoichiometric. A learned potential (PET-OMat) chose its cut.", "The values leave out spin–orbit coupling.", "The remaining notes are on the crystal's structure and ground state.", "In our tests on five chlorides and bromides, the gap in r²SCAN with a U was up to 1.5 eV too narrow. We have tested no fluoride, whose gap may be several eV too narrow.", "r²SCAN+U+rVV10 can choose the wrong magnetic order, or give one to a crystal that really has none."], "caution": "Some of these results are doubtful; see the notes after them.", "values": {"mean_surface_energy_J_per_m2": null, "ionisation_energy_eV": null, "electron_affinity_eV": null}, "structure": {"cell": {"a": 9.336, "b": 7.719, "c": 8.394}, "sites": [["Tl", "8g", 0.2112, 0.293, 0.25], ["Mn", "4a", 0, 0, 0], ["O", "4c", 0, 0.5426, 0.25], ["H", "8f", 0, 0.3816, 0.6565], ["F", "4c", 0, -0.0048, 0.25], ["F", "8e", 0.1988, 0, 0], ["F", "8f", 0, 0.243, 0.005]], "relaxed_in": "r²SCAN+U+rVV10 (U = 1.7 eV on Mn)", "starting_structure": "a calculated one from the Materials Project", "slab": {"atoms": 110, "thickness_A": 20.4, "surface_cell": {"a": 7.72, "b": 10.35, "gamma": 111.9}}}, "ground_state": {"method": "r²SCAN+U+rVV10", "program": "dft", "energy_above_hull_meV_per_atom": 0, "magnetic_order": "antiferromagnetic"}, "notes_on_the_results": {"notes": ["As cut, the slab has an electric field inside, from a polar cut or from charge that passes between its sides, and it wasn't relaxed. Another termination of this face needn't have one. Such a field tilts a slab's levels, and makes its energy depend on its thickness. So its figures are unreliable, and none is given as a value."], "on_the_method": {"known_error": "None applies, since it gives no value."}}, "run_times": {"this_property": ["The learned potential PET-OMat, first guess at the structure, which DFT may not use (22 atoms): 11 s on 4 vCPUs (AMD EPYC).", "The learned potential PET-OMat, screening and relaxations of candidate slabs, 4 runs (at most 96 atoms): from 2.2 min (1 face) to 15 min (12 faces) on 16 vCPUs, summing to 26 min.", "r²SCAN+U+rVV10 relaxation in a fixed cell, 11 runs (spin-polarised): from 31 s (22 atoms, 60 k-points, 5 steps) to 3.5 min (110 atoms, 6 k-points, cell with vacuum, 6 steps) on 16 vCPUs (AMD EPYC), summing to 19 min.", "r²SCAN+U+rVV10 single point, 21 runs (spin-polarised): from 10 s (22 atoms, 54 k-points) to 15 min (110 atoms, 42 k-points, cell with vacuum) on 16 vCPUs (AMD EPYC), summing to 54 min.", "r²SCAN+U+rVV10 single point with band energies, 5 runs (spin-polarised): from 8 s (22 atoms, 32 k-points, bands at 1 k-point) to 5.2 min (110 atoms, 9 k-points, bands at 17 k-points, cell with vacuum) on 16 vCPUs (AMD EPYC), summing to 16 min.", "HSE06 single point (22 atoms, 32 k-points, spin-polarised): 46 s on 16 vCPUs (AMD EPYC).", "HSE06 single point, unfinished, 2 runs (66 atoms, 4 k-points, spin-polarised, cell with vacuum): 10 to 20 h each on 16 vCPUs (AMD EPYC).", "HSE06 single point (44 atoms, 4 k-points, spin-polarised, cell with vacuum): 25 min on 16 vCPUs (AMD EPYC).", "HSE06 single point (66 atoms, 4 k-points, spin-polarised, cell with vacuum): 76 min on 32 vCPUs (Intel Xeon).", "Together these used 559 vCPU-hours.", "These runs were for 6 cuts of its faces together."]}}